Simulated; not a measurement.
{"formula": "ZnIn2Se2S2", "space_group": "C2", "property": "band gap under pressure", "method": {"name": "r²SCAN+rVV10, from cells of slightly less and more volume with the shape and atoms relaxed, at 0 K", "program": "dft", "known_error": "In our tests of r²SCAN on nine mostly stiff crystals without moments, the gap's dE/d ln V was on average 1.0 eV from the measured one and its dE/dP 7 meV per GPa, though a soft crystal's error per GPa can be many times that."}, "notes": ["The remaining notes are on the crystal's structure and ground state.", "The gap in r²SCAN+rVV10 is typically 20 to 30% too narrow, by our tests."], "caution": "Some of these results are doubtful; see the notes after them.", "values": {"gap_slope_with_pressure_meV_per_GPa": 24.1, "gap_slope_with_log_volume_eV": -0.96, "least_direct_gap_slope_with_log_volume_eV": -0.96, "hydrostatic_bulk_modulus_GPa": 39.8}, "structure": {"cell": {"a": 7.849, "b": 11.291, "c": 5.585, "beta": 134.44}, "sites": [["Zn", "2a", 0, 0, 0], ["In", "2a", 0, 0.503, 0], ["In", "2b", 0, 0.7586, 0.5], ["Se", "4c", 0.2104, 0.1372, 0.477], ["S", "4c", 0.2469, 0.3772, 0.9741]], "relaxed_in": "r²SCAN+rVV10", "starting_structure": "a calculated one from the Open Quantum Materials Database"}, "ground_state": {"method": "r²SCAN+rVV10", "program": "dft", "energy_above_hull_meV_per_atom": 20, "band_gap_eV": 1.63, "magnetic_order": "none"}, "notes_on_the_results": {"notes": ["With 2% less and more volume (steps of 0.02 in ln V), and the shape and atoms relaxed, the pressure changes by +0.84 and −0.76 GPa, which is a bulk modulus of 39.8 GPa. Each 1% of volume changes a by 0.26%, b by 0.36% and c by 0.34%, and the angles too.", "The r²SCAN+rVV10 gap changes by +17 meV when squeezed and by −21 meV when stretched, so dE/d ln V is −0.96 eV and dE/dP is 24.1 meV per GPa.", "The gap stays direct, so the least direct gap has nearly the same slope.", "A slope of under 1 eV in the volume is within the method's error, so even its sign is unsure."]}, "run_times": {"this_property": ["r²SCAN+rVV10 relaxation in a fixed cell, 9 runs (7 atoms, 224 k-points): from 7 s (1 step) to 38 s (6 steps) on 16 vCPUs (AMD EPYC), summing to 2.8 min.", "r²SCAN+rVV10 single point with band energies, 3 runs (7 atoms, 48 k-points): from 17 s (bands at 44 k-points) to 21 s (bands at 73 k-points) on 4 vCPUs (AMD EPYC), summing to 58 s.", "Together these used 49 vCPU-minutes."]}}